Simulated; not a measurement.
{"formula": "Mn3Fe", "space_group": "Pmmm", "property": "magnetocrystalline anisotropy and orbital moments", "method": {"name": "r²SCAN with spin–orbit coupling, in the projected form, by second variation, summed by tetrahedra", "program": "dft", "known_error": "On 20 ferromagnetic metals in our tests, given their measured structures and orders, it had the measured easy direction for 16 and the anisotropy constant within a factor of two for 10, but another order can reverse its sign. r²SCAN has no unique form for spins that can tilt. On 60 random magnets with small cells, in the DFT code but with smearing, older PAW data and coarser k-meshes, the spin–orbit part in its multicollinear form, which we trust less, differed from the projected form's by a median of 21%, and had the other sign for 6. In the projected form, second variation came within 10% of self-consistent runs for 56 of the 58 of those that had both."}, "notes": ["These values belong to the calculated collinear order, which may well not be the real one, and another order would have others.", "The anisotropy field is 2K/M, the magnetic hardness is √(K/μ₀M²), and the bound on the energy product is for a coercivity as large as that field.", "The anisotropy is for 0 K, and includes the dipolar energy. We haven't tested the orbital moments against measurements.", "The remaining notes are on the crystal's structure and ground state.", "r²SCAN puts the magnetic metals Cr, Fe and Co too low in energy beside many of their compounds, so one that has been made can seem unstable, most of all where that element is among its competing phases.", "r²SCAN can give a metal moments that are too large, or that the real one lacks, and can choose the wrong order.", "r²SCAN's large moments on Mn made several metals' volumes over 5% too large in our tests."], "caution": "The crystal's structure or ground state is in some doubt; see the notes after the results.", "values": {"anisotropy_constant_MJ_per_m3": 1.21, "anisotropy_energy_meV_per_magnetic_atom": 0.1, "easy_axis": "a", "hard_axis": "c", "direction_is_clear_of_the_k_point_error": true, "anisotropy_field_T": 2.5, "magnetic_hardness_parameter": 1.0, "bound_on_the_energy_product_kJ_per_m3": 302, "spin_magnetisation_T": 1.23, "orbital_moments_μB": {"spins along a": {"Mn1": 0.006, "Mn2": 0.007, "Fe": 0.043}, "spins along b": {"Mn1": 0.004, "Mn2": 0.006, "Fe": 0.041}}}, "structure": {"cell": {"a": 2.854, "b": 3.25, "c": 5.704}, "sites": [["Mn", "1a", 0, 0, 0], ["Mn", "2t", 0.5, 0.5, 0.2575], ["Fe", "1c", 0, 0, 0.5]], "relaxed_in": "r²SCAN", "starting_structure": "a calculated one from the Materials Project"}, "ground_state": {"method": "r²SCAN", "program": "dft", "energy_above_hull_meV_per_atom": 40, "magnetic_order": "ferrimagnetic"}, "notes_on_the_results": {"notes": ["In the calculated order, spins are parallel out to 2.57 Å, and opposed in all of the Mn1–Mn2 pairs at 2.61 Å and in none of the Mn2–Mn2 pairs at 2.77 Å. An element's sites are numbered as they come in the structure. The real crystal's pattern can be another.", "Spin–orbit coupling is added to the collinear state by second variation. In r²SCAN the spin moments within atomic spheres are Mn1 −3.63, Mn2 3.33, Fe 2.71 μB. The magnetic atoms are taken to be those of Mn1, Mn2 and Fe.", "The easiest direction is a. Spins along b cost 0.100 meV per magnetic atom more, and along c, the hardest, 0.162. The barrier between the first two is K = 1.21 MJ/m³, to within about 0.02 from the k-points and how they are summed.", "In meV per magnetic atom, the energy along b less that along a is made of +0.069 from spin–orbit coupling in second variation with smearing, +0.002 from removing the smearing and +0.028 from the dipolar fields between the atoms (without a sample's shape). Half the change in each element's spin–orbit energy is Mn +0.012, Fe +0.056. That splits what two elements cause together equally between them, and would add up to the first part if second order were exact.", "Orbital moments are means over a site's atoms, projected on orthogonalised (Löwdin) atomic orbitals, in second variation, and positive where parallel to the atom's spin.", "The dipolar part is summed over the spin density of the run without spin–orbit coupling. It leaves out each atom's field on itself, taking an atom to be all the points that lie nearest to it. With touching spheres as the atoms, it would be +0.029 meV per magnetic atom, in place of +0.028.", "In its projected form, r²SCAN sees the spin density only along the direction that is being tested, so a tilt of the spins away from that direction has no exchange field.", "The finest k-mesh has 6,144 points. The directions' energies are summed on it by tetrahedra, which have no smearing but converge more slowly with the k-mesh. The density, the spin and orbital moments and the elements' shares have a Gaussian smearing of 0.1 eV. The PAW data and the cutoff, of 561 eV, are the defaults of the DFT code.", "The remaining notes are on the crystal's structure and ground state.", "The crystal's relaxation moved far from the starting structure."]}, "run_times": {"this_property": ["r²SCAN single point (4 atoms, 768 k-points, spin-polarised): 26 s on 4 vCPUs (Intel Xeon).", "NumPy and SciPy, dipolar sum over the spin density: 2 s on 4 vCPUs (Intel Xeon).", "r²SCAN single point with force-theorem magnetic anisotropy, continued from the converged state (4 atoms, 768 k-points, 6,144-point k-mesh for the non-self-consistent bands, spin-polarised): 4.2 min on 4 vCPUs (Intel Xeon).", "Together these used 19 vCPU-minutes."]}}